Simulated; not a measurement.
{"formula": "LaAg2Zn10", "space_group": "Fmmm", "property": "plasma frequency and Fermi velocity", "method": {"name": "r²SCAN", "program": "The DFT code and BoltzTraP2 26.3.1", "known_error": "In our tests on 28 metals, its plasma frequencies missed the measured ones by 13% in the median and were mostly too high, most of all in the magnets Fe and FeSn, at 1.7 and 2.6 times the measured."}, "notes": ["BoltzTraP2 interpolated the bands from 8301 irreducible k-points. The sums over the Fermi surface are at 300 K, without spin–orbit coupling. The plasma frequency is Drude's, unscreened. All electrons are taken to have one mean free path λ, which isn't calculated. Correlations that make electrons heavier are left out."], "structure": {"cell": {"a": 5.242, "b": 12.776, "c": 12.834}, "sites": [["La", "4a", 0, 0, 0], ["Ag", "8e", 0.25, 0.25, 0], ["Zn", "8d", 0.25, 0, 0.25], ["Zn", "16m", 0, 0.1108, 0.3846], ["Zn", "16m", 0, 0.1774, 0.1805]], "relaxed_in": "r²SCAN", "starting_structure": "a calculated one from the Alexandria database"}, "values": {"plasma_frequency_eV": 4.9, "rms_fermi_velocity_1e5_m_per_s": 6.66, "resistivity_times_mean_free_path_1e-16_ohm_m2": 15.1, "lowest_plasma_frequency_eV": 4.29, "highest_plasma_frequency_eV": 5.7, "resistivity_times_mean_free_path_along_best_axis_1e-16_ohm_m2": 12.7, "resistivity_times_mean_free_path_along_worst_axis_1e-16_ohm_m2": 16.9}, "ground_state": {"method": "r²SCAN", "program": "dft", "energy_above_hull_meV_per_atom": 72, "magnetic_order": "none"}, "notes_on_the_results": {"notes": ["The plasma frequency is 5.70 eV along a, 4.59 along b and 4.29 along c, with a root mean square of 4.90. On their own k-mesh, these sums have 0.34 states per eV and atom at the Fermi level.", "The resistivity times λ is 12.7 × 10⁻¹⁶ Ω m² along a, 16.7 along b and 16.9 along c, with a harmonic mean of 15.1."]}, "run_times": {"this_property": ["r²SCAN single point with band energies, 16 runs (13 atoms, 256 k-points): from 15 s (bands at 72 k-points) to 87 s (bands at 1,660 k-points) on 16 vCPUs, summing to 11 min.", "BoltzTraP2, band interpolation and Boltzmann transport, 5 runs (13 atoms, 7 bands): from 9 s (72 irreducible k-points) to 49 s (2,823 irreducible k-points) on 4 vCPUs (AMD EPYC), summing to 89 s.", "BoltzTraP2, band interpolation and Boltzmann transport (13 atoms, 7 bands, 8,301 irreducible k-points): 3.8 min on 32 vCPUs (AMD EPYC).", "Together these used 5.1 vCPU-hours."]}}